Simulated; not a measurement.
{"formula": "LaSiAs3", "space_group": "Pna2_1", "property": "band gap", "method": {"name": "HSE06, without phonons or spin–orbit coupling", "program": "dft", "known_error": "In our tests on 27 semiconductors to which it gave under 1 eV, HSE06 missed the measured gap by 0.2 eV on average."}, "notes": ["HSE06's band edges were sought on its k-mesh, at points where the ground state's bands lie at or near their edges, and where its own levels pointed to a narrower gap. So a place that symmetry doesn't fix is usually taken from those bands, and is only rough.", "Coordinates of k are in the reciprocal axes of the conventional cell."], "caution": "The crystal's structure or ground state is in some doubt; see the notes after the results.", "values": {"band_gap_eV": 0.35, "gap_type": "indirect", "valence_top_at": "Γ", "conduction_bottom_at": "zone-boundary point k = (0.5, 0, 0)", "least_direct_gap_eV": 0.81, "least_direct_gap_at": "near k = (0.48, 0, 0)", "band_gap_with_spin_orbit_eV": null}, "structure": {"cell": {"a": 6.126, "b": 26.546, "c": 5.998}, "sites": [["La", "4a", 0.0185, 0.091, 0.0006], ["La", "4a", 0.0192, 0.4026, 0.5], ["Si", "4a", 0.0642, 0.7942, 0.0808], ["Si", "4a", 0.1101, 0.2916, 0.0789], ["As", "4a", 0.0128, 0.3736, 0.998], ["As", "4a", 0.0234, 0.7888, 0.4718], ["As", "4a", 0.0227, 0.1233, 0.4979], ["As", "4a", 0.0714, 0.2851, 0.4704], ["As", "4a", 0.1993, 0.5021, 0.2139], ["As", "4a", 0.2011, 0.5021, 0.7936]], "relaxed_in": "r²SCAN", "starting_structure": "a calculated one from the Materials Project"}, "ground_state": {"method": "r²SCAN", "program": "dft", "energy_above_hull_meV_per_atom": 5, "band_gap_eV": 0.13, "magnetic_order": "none"}, "notes_on_the_results": {"notes": ["HSE06 with spin–orbit coupling wasn't run, since it would probably need more memory than a run is given here.", "The remaining notes are on the crystal's structure and ground state.", "Learned potentials relaxed some other structures of this formula and put them higher, and DFT didn't calculate them, so one may still be lower."]}, "run_times": {"this_property": ["HSE06 single point with band energies, 3 runs (40 atoms, 9 k-points): from 88 s (bands at 6 k-points) to 2.9 min (bands at 12 k-points) on 32 vCPUs (AMD EPYC), summing to 6.7 min.", "r²SCAN+SOC single point with band energies (40 atoms, 25 k-points, with a search for the band edges over many further k-points): 12 min on 16 vCPUs (AMD EPYC).", "Together these used 6.8 vCPU-hours.", "Of these, the runs added for a study of the band edges with spin–orbit coupling (methods run: r²SCAN+SOC) used 3.3 vCPU-hours.", "A calculation may also rest on runs that weren't added for it."]}}